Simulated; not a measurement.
{"series": "The resistance of the (1 0 11)[010] symmetric tilt boundary in C11b conductors", "what_changes": "the conductor, and with it any crystal structure and the boundary's lowest form, such as which element lies on its plane", "about": "These values are gathered from the members' own records, and the series may have further members that aren't given here. A pair of members is compared in the methods that have both. The methods disagree on it if two put it in opposite orders, each by more than any stated margin, and it's otherwise too close to tell if one is within that margin. Signs are counted likewise. A percentage is null where the mean size is within the margin. Agreement between methods doesn't show that they're right.", "quantities": [{"quantity": "the specific resistance at 300 K, in fΩ m²", "methods_and_checks": [{"for": ["MoSi2 (C11b)"], "about": "Landauer transmission from plane-wave DFT, in r²SCAN, PBEsol and LAK (the meta-GGA of Lebeda, Aschebrock and Kümmel), across one flat, ordered boundary that r²SCAN relaxed from potentials' proposals. The resistance leaves out the perfect crystals' ballistic one. We found no usable measurement of the resistance of a boundary or fault in such a compound. On elemental metals' clean boundaries this method missed its lab check, as in earlier studies, since real polycrystals resisted up to several times as much."}, {"for": ["WSi2 (C11b)"], "about": "Landauer transmission from plane-wave DFT, in r²SCAN, PBEsol, LAK (the meta-GGA of Lebeda, Aschebrock and Kümmel) and PBEsol+SOC (with spin–orbit coupling), across one flat, ordered boundary that r²SCAN relaxed from potentials' proposals. The resistance leaves out the perfect crystals' ballistic one. We found no usable measurement of the resistance of a boundary or fault in such a compound. On elemental metals' clean boundaries this method missed its lab check, as in earlier studies, since real polycrystals resisted up to several times as much."}], "members": [{"member": "MoSi2 (C11b)", "note": "In r²SCAN, PBEsol and LAK: a crystal has few channels. In the transmission's longer slab r²SCAN leaves a force of 0.16 eV/Å on a relaxed atom.", "r²SCAN": 12.9, "PBEsol": 12.0, "LAK": 14.3}, {"member": "WSi2 (C11b)", "note": "In r²SCAN, PBEsol, LAK and PBEsol+SOC: a crystal has few channels. In the transmission's longer slab r²SCAN leaves a force of 0.16 eV/Å on a relaxed atom.", "r²SCAN": 9.6, "PBEsol": 8.82, "LAK": 10.1, "PBEsol+SOC": 8.85}], "agreement": {"margin": 0.02, "all methods": {"on_each_member's_sign": {"agree": 2, "disagree": 0}, "on_each_pair's_order": {"agree": 1, "disagree": 0}}, "PBEsol against r²SCAN": {"on_each_member's_sign": {"agree": 2, "disagree": 0}, "on_each_pair's_order": {"agree": 1, "disagree": 0}, "mean_difference": -0.84, "mean_absolute_difference_as_percent_of_the_mean_size": 7.5, "mean_absolute_difference_in_changes_between_members_as_percent_of_their_mean_size": 3.6}, "LAK against r²SCAN": {"on_each_member's_sign": {"agree": 2, "disagree": 0}, "on_each_pair's_order": {"agree": 1, "disagree": 0}, "mean_difference": 0.95, "mean_absolute_difference_as_percent_of_the_mean_size": 8.4, "mean_absolute_difference_in_changes_between_members_as_percent_of_their_mean_size": 27.3}}}]}